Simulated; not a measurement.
{"formula": "CaMgNi", "space_group": "Pnma", "property": "electric field gradients and quadrupole couplings", "method": {"name": "r²SCAN", "program": "our DFT code", "known_error": "In our tests on 74 crystals, 83 quadrupole couplings of various elements lay typically 10% from the measured ones, and within 25% four times in five, though small ones can be far off."}, "notes": ["The gradients are for atoms at rest. Vzz is the tensor's principal value of largest size. A coupling is the size of eQVzz/h, for the isotope's tabulated quadrupole moment Q (Stone, IAEA, INDC(NDS)-0833, 2021).", "The gradient at Ni is less sure than the known error says. In our repeats of gradients over 0.3 × 10²¹ V/m² that passed our other checks, our DFT code's and VASP's sizes differed by over a quarter at 17 of 48 sites of Ni and 12 of 44 of Ir, against 4% of all others."], "caution": "Some of these results are doubtful; see the notes after them.", "structure": {"cell": {"a": 7.229, "b": 4.151, "c": 8.38}, "sites": [["Ca", "4c", 0.0289, 0.25, 0.1749], ["Mg", "4c", 0.1394, 0.25, 0.5594], ["Ni", "4c", 0.2741, 0.25, 0.8711]], "relaxed_in": "r²SCAN", "starting_structure": "a calculated one from the Open Quantum Materials Database"}, "values": {"sites": {"Ca": {"Vzz_1e21_V_per_m2": 1.3, "asymmetry": 0.09, "isotope": "43Ca", "quadrupole_coupling_size_MHz": 1.29, "highest_NQR_line_MHz": 0.275}, "Mg": {"Vzz_1e21_V_per_m2": -0.41, "asymmetry": 0.25, "Vzz_axis": "at 51° to its shortest bond (to Ni)", "isotope": "25Mg", "quadrupole_coupling_size_MHz": 1.95, "highest_NQR_line_MHz": 0.578}, "Ni": {"Vzz_1e21_V_per_m2": -1.2, "asymmetry": 0.36, "isotope": "61Ni", "quadrupole_coupling_size_MHz": 4.7, "highest_NQR_line_MHz": 2.4}}}, "ground_state": {"method": "r²SCAN", "program": "our DFT code", "energy_above_hull_meV_per_atom": 67, "magnetic_order": "none"}, "notes_on_the_results": {"notes": ["At Ca and Ni, a coarser mesh of k-points may change the gradient by up to a quarter, or by 0.04 × 10²¹ V/m² where it is small."]}, "run_times": {"this_property": ["Our DFT code, r²SCAN single point with electric field gradients, 2 runs (12 atoms): 13 s (360 k-points) and 16 s (756 k-points) on 16 vCPUs (AMD EPYC)."]}}